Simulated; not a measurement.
{"step": "CHCHCHC* → CCHCHC* + H*", "face": "Rh(111)", "about": "Part of a network of reactions for the thermal atomic layer deposition of Rh on itself. The slab was cut from the crystal at rev-vdW-DF2's lattice (a = 3.811 Å), and is 6.6 Å thick, with its lowest 50% of atoms held. In rev-vdW-DF2's tests of this slab with Cl, CO and an adatom, a finer k-mesh than the energies' moved an energy of adsorption by up to 0.01 eV (0.6%), a wider cell (where the site was the same) by 0.04 eV (2.1%), and more held layers by 0.06 eV (3.0%), where the percentages are of those energies' mean size. The clean slab has no moment in rev-vdW-DF2, but r²SCAN+rVV10 has a magnetic state that is 3 meV an atom lower, which isn't used.", "method": "Plane-wave PAW DFT in our DFT code. rev-vdW-DF2 made the structures and vibrations, from starts that learned potentials proposed, and r²SCAN+rVV10, optB88-vdW and RPBE are single points on those structures. optB88-vdW is close kin to rev-vdW-DF2, so their agreement shows little, and RPBE has no dispersion, so it binds large fragments too weakly. A star marks what is adsorbed. Each fragment is alone in its cell on a clean face, where a film that grows is crowded and rough. Energies are electronic, with no zero-point energy unless they say so. The slab is Rh64, with its lowest 32 atoms held, in a cell of 1.01 nm² by 22.5 Å, with a dipole correction. Its k-mesh is 2×2 shifted for structures and 3×3 shifted for energies, which are extrapolated from a Gaussian smearing of 0.2 eV. Each energy had a search for lower electronic states. rev-vdW-DF2's also tested for a magnet, and the other methods have spin only where it found one. Wavenumbers are with the slab held still, so by the reduced mass the stretch of a bond to one of its atoms is too low, by up to about half where that atom is much the lighter. Reactants and products are each at their lowest found, and apart, from runs that aren't among those timed here. Atoms count as bonded within 1.22 times the sum of their covalent radii plus 0.1 Å, and hollows of different stacking aren't told apart.", "search": "The learned potential PET-MAD began 18 scans and 40 guesses with the bonds half made, and refined the lowest, which it also tried at 24 other places. Another learned potential climbed from 32 copies of the lowest tops. DFT tried 2 of the lowest paths, and a lower one may exist. Moves between sites and conformers are taken to be faster than the step. One calculator jumped between all these structures, which is the likely cause of any warning on its trajectory's energy.", "known_errors": ["Against 15 barriers of small molecules on Ru, Rh, Ir and NiAl, derived from measurements (three are those of functionals that match molecular beams, one of them RPBE), the mean absolute error was 0.41 eV (46% of the mean size) in rev-vdW-DF2, 0.50 (55%) in r²SCAN+rVV10, 0.35 (39%) in optB88-vdW and 0.16 (18%) in RPBE. On average rev-vdW-DF2 put the 7 from the gas 0.56 eV (77%) too low, the 5 splittings on the surface 0.29 eV (31%) too low and the 3 recombinations 0.28 eV (22%) too high. In rev-vdW-DF2, 29 differences between them of over 0.2 eV (0.87 on average) were 58% off, and 86% had the right sign. So rev-vdW-DF2 missed our pass mark (0.2 eV and 25%, with differences under 50% off and 85% right in sign). RPBE met it. Trends between faces are barely tested. No measured case had a halogen, a precursor or a large ligand, or was on Mo or a silicide.", "A random 162 steps were searched again on PET-MAD alone, about three times as hard and from another seed. In rev-vdW-DF2 its top was over 0.1 eV lower (about 14% of a typical barrier) in 24, and that much higher in 11. Only 10 of the lower ones were converged saddles that lead to the products, and those were at most 0.5 eV lower.", "As a test of the program alone, VASP made r²SCAN+rVV10 single points on the same structures for 1099 steps of smaller fragments without spin. Its barriers differed from our DFT code's by a mean 0.004 eV (0.6% of their mean size), and by at most 0.03."], "outcome": "The top is a saddle that was converged on DFT's forces, with a negative curvature along its mode. DFT relaxations from its two sides gave the structures before and after it. Those could stop at 0.05 eV/Å, so either may be a shelf and no true minimum.", "top_above_the_reactants_eV": {"rev-vdW-DF2": 0.33, "r²SCAN+rVV10": 0.3, "optB88-vdW": 0.38, "RPBE": 0.36, "range": "0.08 eV, 23% of their mean size (0.08 eV without RPBE)"}, "reaction_energy_eV": {"rev-vdW-DF2": -0.25, "r²SCAN+rVV10": -0.31, "optB88-vdW": -0.21, "RPBE": -0.23, "range": "0.10 eV, 40% of their mean size (0.10 eV without RPBE)", "signs": "agree"}, "rates": {"about": "By transition-state theory, at kT/h over the highest in free energy of the top and the two sides, with no tunnelling, diffusion or count of equivalent paths. Where two fragments meet, a constant is per site, and is to be multiplied by both coverages. The adsorbate's atoms vibrate harmonically on a rigid slab, with imaginary modes and those under 50 cm⁻¹ raised to that, which understates the entropy of what is loosely bound.", "°C": [200, 300, 400], "forward": {"rev-vdW-DF2_zero_point_change_to_the_top_eV": -0.12, "rev-vdW-DF2_prefactor_over_the_top_at_300_°C_per_s": "9.9e+12", "log10_rate_constant_per_s": {"rev-vdW-DF2": [10.8, 11.2, 11.5], "r²SCAN+rVV10": [11.0, 11.4, 11.7], "optB88-vdW": [10.2, 10.7, 11.1], "RPBE": [10.4, 10.9, 11.3], "range": [0.8, 0.7, 0.6], "range_without_RPBE": [0.8, 0.7, 0.6]}}, "backward": {"rev-vdW-DF2_zero_point_change_to_the_top_eV": -0.02, "rev-vdW-DF2_prefactor_over_the_top_at_300_°C_per_s": "1.3e+13", "log10_rate_constant_per_s": {"rev-vdW-DF2": [7.1, 8.2, 9.0], "r²SCAN+rVV10": [6.7, 7.8, 8.7], "optB88-vdW": [7.0, 8.1, 8.9], "RPBE": [7.0, 8.1, 8.9], "range": [0.4, 0.4, 0.3], "range_without_RPBE": [0.4, 0.4, 0.3]}}}, "in_rev-vdW-DF2": {"apart": {"CHCHCHC*": "C to 3 Rh (×2); C to 1 Rh (×2)", "CCHCHC*": "C to 3 Rh (×2); C to 1 Rh (×2)", "H*": "H to 3 Rh"}, "along_the_path": {"before": {"eV_against_the_top_on_the_structures_mesh": -0.32, "parting_C6–H7_Å": 1.12, "bonded": "C to 3 Rh (×2); C to 1 Rh (×2)"}, "top": {"eV_against_the_top_on_the_structures_mesh": 0.0, "parting_C6–H7_Å": 1.57, "bonded": "C to 3 Rh (×2); C to 1 Rh (×2); H to 1 Rh"}, "after": {"eV_against_the_top_on_the_structures_mesh": -0.61, "parting_C6–H7_Å": 3.21, "bonded": "C to 3 Rh (×2); C to 1 Rh (×2); H to 3 Rh"}}, "at_the_top": {"bonds_to_the_slab_Å": {"C1–Rh(s)": [1.96, 2.0, 2.02], "C2–Rh(s)": [2.28], "C4–Rh(s)": [2.31], "C6–Rh(s)": [1.98, 2.0, 2.04], "H7–Rh(s)": [1.64]}, "own_bonds_Å": {"C1–C2": 1.43, "C2–H3": 1.09, "C2–C4": 1.46, "C4–H5": 1.09, "C4–C6": 1.43}, "bader_charge_e": -0.56, "bader_charges_e": {"C1": -0.33, "C2": -0.04, "H3": 0.08, "C4": -0.04, "H5": 0.07, "C6": -0.31, "H7": 0.01}, "work_function_eV": {"clean": 5.43, "with_it": 4.86}, "d_band_centre_of_the_bonded_atoms_when_clean_eV": -1.77, "largest_move_of_a_slab_atom_Å": 0.18, "wavenumbers_cm-1": "785i 204 265 346 362 380 443 507 527 558 742 743 823 981 1113 1165 1256 1338 1832 3062 3075", "structure_Å": "C1 0.00 0.00 1.27; C2 -1.11 0.02 2.17; H3 -1.30 -0.74 2.93; C4 -1.83 1.30 2.20; H5 -2.56 1.52 2.98; C6 -1.29 2.28 1.31; H7 -1.42 3.76 1.80; Rh(s) -1.40 -0.84 0.07; Rh(s) 0.09 1.58 0.05; Rh(s) 1.38 -0.82 0.14; Rh(s) -2.74 1.50 0.09; Rh(s) -1.35 3.90 0.17"}}, "run_times": ["a search for a fragment's poses with the learned potential PET-MAD (71 atoms): 316 s on 16 vCPUs (AMD EPYC).", "a search for a step's saddles with the learned potential PET-MAD (71 atoms): 476 s on 16 vCPUs (AMD EPYC).", "rev-vdW-DF2 search for a saddle and its ends in our DFT code, with the learned potential PET-MAD choosing the steps (71 atoms): 561 s on 16 vCPUs (AMD EPYC).", "rev-vdW-DF2 relaxation of a slab in our DFT code (64 atoms): 27 s on 16 vCPUs (AMD EPYC).", "rev-vdW-DF2 single point on a slab in our DFT code, with a search for lower electronic states, 3 runs (64 to 71 atoms): 21 to 254 s each on 16 vCPUs (AMD EPYC).", "r²SCAN+rVV10 single point on a slab in our DFT code, with a search for lower electronic states, 2 runs (64 to 71 atoms): 103 to 148 s each on 16 vCPUs (AMD EPYC).", "optB88-vdW single point on a slab in our DFT code, with a search for lower electronic states, 2 runs (64 to 71 atoms): 43 to 75 s each on 16 vCPUs (AMD EPYC).", "RPBE single point on a slab in our DFT code, with a search for lower electronic states, 2 runs (64 to 71 atoms): 26 to 41 s each on 16 vCPUs (AMD EPYC).", "searches for saddles and their ends with a learned potential, and not DFT (71 atoms): 12 s on one shared H100.", "rev-vdW-DF2 force constants of an adsorbate by finite differences in our DFT code, 2 runs (71 atoms): 267 to 302 s each on 16 vCPUs (AMD EPYC)."]}